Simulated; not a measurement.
{"formula": "CuO", "space_group": "P4_2/mmc", "property": "infrared spectrum", "method": {"name": "r²SCAN, from the harmonic vibrations at Γ and the Born charges, with those charges from Berry phases, and with the electronic permittivity in PBEsol+U (U = 7 eV on Cu)", "program": "dft", "known_error": "In our tests of r²SCAN on 200 measured infrared and Raman lines of 41 crystals, half of the frequencies were within 1.6% and nine in ten within 7%, soft ones worst, but no intensity was compared with a measurement; none of those tests was on a magnet."}, "notes": ["Only a few kinds of bond are examined in naming a mode's motion, so it may also stretch others.", "The magnetic order has less symmetry than the atoms, and the modes are averaged over its domains, so any splitting that it causes is left out.", "The lines are at their harmonic, transverse frequencies. Stability away from Γ wasn't calculated. Intensities are areas, averaged over directions and for a mole of the formula as it's written. A relative one has the largest as 100, and is null where symmetry forbids the line. Brackets give the direction of the field that is absorbed. Only the main shares of the kinetic energy are given.", "The remaining notes are on the crystal's structure and ground state.", "r²SCAN binds monovalent Cu in oxides too weakly against divalent Cu and the metal, by about 0.1 eV for each Cu atom in our test against measurement. So it makes Cu₂O unstable against CuO and Cu, though the real one is stable.", "r²SCAN can choose the wrong magnetic order, or give one to a crystal that really has none."], "caution": "Some of these results are doubtful; see the notes after them.", "structure": {"cell": {"a": 2.894, "c": 5.141}, "sites": [["Cu", "2c", 0, 0.5, 0], ["O", "2e", 0, 0, 0.25]], "relaxed_in": "r²SCAN", "starting_structure": "a calculated one from the Alexandria database"}, "values": {"infrared_active_lines": 3, "strongest_line_cm-1": 503, "its_intensity_km_per_mol": 454, "total_intensity_km_per_mol": 778, "highest_polar_longitudinal_frequency_cm-1": 597, "lines": [{"frequency_cm-1": 177, "symmetry": "Eu (⊥ c)", "relative_intensity": 0, "raman_active": false, "kinetic_energy": "Cu 95%"}, {"frequency_cm-1": 314, "symmetry": "B2u", "relative_intensity": null, "raman_active": false, "kinetic_energy": "Cu 100%"}, {"frequency_cm-1": 317, "symmetry": "Eg", "relative_intensity": null, "raman_active": true, "kinetic_energy": "O 100%"}, {"frequency_cm-1": 503, "symmetry": "Eu (⊥ c)", "relative_intensity": 100, "raman_active": false, "kinetic_energy": "O 75%, Cu 25%", "motion": "stretches Cu–O"}, {"frequency_cm-1": 533, "symmetry": "A2u (∥ c)", "relative_intensity": 71, "raman_active": false, "kinetic_energy": "O 80%, Cu 20%", "motion": "stretches Cu–O"}, {"frequency_cm-1": 616, "symmetry": "B1g", "relative_intensity": null, "raman_active": true, "kinetic_energy": "O 100%", "motion": "stretches Cu–O"}]}, "ground_state": {"method": "r²SCAN", "program": "dft", "energy_above_hull_meV_per_atom": 9, "magnetic_order": "antiferromagnetic"}, "notes_on_the_results": {"notes": ["HSE06 gave no electronic permittivity. One of its runs stopped before its end. So PBEsol stood in for HSE06, with a U of 7 eV on Cu. In our tests PBEsol+U's value was 8 to 34% above HSE06's in seven magnets, and 81% in one with a narrow gap, so it doesn't compare well with another crystal's in HSE06.", "By symmetry, the optical modes are B1g + Eg, seen in Raman spectra alone; A2u + 2Eu, seen in infrared spectra alone; and B2u, seen in neither.", "The Born charges, as means over directions and each element's atoms, are 1.80 for Cu and −1.80 for O. A line's dipole needn't follow from the mean Born charges, since their principal values run from 0.66 to 2.67 for Cu.", "The remaining notes are on the crystal's structure and ground state.", "The crystal's relaxation began in space group Cccm with 4 atoms in the primitive cell, and ended within 0.03 Å of the higher symmetry of space group P4_2/mmc.", "The crystal lies 9 meV per atom above another structure of this formula, one from the Materials Project in space group C2/c. That structure was calculated in its measured magnetic order, which our search of orders doesn't reach.", "Without a U, the gap in r²SCAN of a compound with moments on an open d shell can be several times too narrow."]}, "run_times": {"this_property": ["r²SCAN finite-difference Γ-point phonons with their ground state (8 atoms, 243 k-points, spin-polarised): 5.5 min on 16 vCPUs (AMD EPYC).", "r²SCAN single point with Berry-phase polarisation (8 atoms, 9×9×9 k-mesh, spin-polarised): 95 s on 4 vCPUs (AMD EPYC).", "r²SCAN single point with Berry-phase polarisation, 7 runs (8 atoms, 9×9×9 k-mesh, spin-polarised): 1.7 to 2.5 min each on 16 vCPUs (AMD EPYC), summing to 14 min.", "HSE06 single point (8 atoms, 120 k-points, spin-polarised): 19 s on 16 vCPUs (AMD EPYC).", "HSE06 DFPT permittivity and Born charges with their ground state, unfinished (8 atoms, 120 k-points, spin-polarised): 5.0 h on 16 vCPUs (AMD EPYC).", "PBEsol+U single point, 5 runs (8 atoms, spin-polarised): from 5 s (64 k-points, light settings) to 15 s (480 k-points) on 4 vCPUs (AMD EPYC), summing to 48 s.", "PBEsol+U search for the lowest filling of the orbitals, 2 runs (8 atoms, 32 k-points, spin-polarised, light settings): 4 to 6 s each on 4 vCPUs (AMD EPYC).", "PBEsol+U single point with band energies (8 atoms, 480 k-points, bands at 211 k-points, spin-polarised): 14 s on 16 vCPUs (AMD EPYC).", "PBEsol+U single point with band energies (8 atoms, 480 k-points, bands at 30 k-points, spin-polarised): 20 s on 4 vCPUs (AMD EPYC).", "PBEsol+U DFPT permittivity and Born charges with their ground state (8 atoms, 243 k-points, 400-point k-mesh for the field's response in a reduced basis, 864-point k-mesh for the sum of the electric susceptibility, spin-polarised): 2.9 min on 16 vCPUs (AMD EPYC).", "Together these used 86 vCPU-hours."]}}